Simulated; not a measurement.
{"formula": "C8H13N3O5", "space_group": "P2_1", "property": "refractive index and optical absorption", "method": {"name": "r²SCAN+rVV10 by independent particles, moved to HSE06's gap, without excitons, local fields, phonons or spin–orbit coupling", "program": "dft", "known_error": "In our tests on three crystals of molecules or rare-gas atoms the refractive index was 6 to 9% too high, partly because their relaxed cells are denser than the measured ones."}, "notes": ["The onsets rest on HSE06's gap, which is too narrow in such crystals, and leave out excitons, which lower a real edge and so take back much of that error, or reverse it. In our two tests, that gap lay 0.3 and 0.4 eV above the measured edge of absorption.", "The remaining notes are on the crystal's structure and ground state.", "In a crystal of molecules, the gap in r²SCAN+rVV10 was typically 35 to 45% narrower than by G₀W₀ in our tests."], "structure": {"cell": {"a": 9.516, "b": 5.409, "c": 9.891, "beta": 107.26}, "sites": [["C", "2a", 0.075, 0, 0.1663], ["C", "2a", 0.1789, 0.42, 0.4769], ["C", "2a", 0.2299, 0.1028, 0.0101], ["C", "2a", 0.262, 0.3274, 0.624], ["C", "2a", 0.2807, 0.5762, 0.419], ["C", "2a", 0.2806, 0.7697, 0.1939], ["C", "2a", 0.3266, 0.5471, 0.7183], ["C", "2a", 0.4248, 0.6887, 0.6494], ["H", "2a", -0.0067, 0.7735, 0.2965], ["H", "2a", 0.0853, 0.531, 0.484], ["H", "2a", 0.1377, 0.2637, 0.4065], ["H", "2a", 0.1331, 0.095, 0.9182], ["H", "2a", 0.1941, 0.0138, 0.6928], ["H", "2a", 0.1615, 0.6535, 0.796], ["H", "2a", 0.2577, 0.2948, 0.0402], ["H", "2a", 0.3215, 0.0122, -0.0146], ["H", "2a", 0.3537, 0.2093, 0.6188], ["H", "2a", 0.3691, 0.4625, 0.4013], ["H", "2a", 0.3927, 0.4816, 0.8225], ["H", "2a", 0.4703, 0.8523, 0.7114], ["H", "2a", 0.515, 0.5685, 0.6415], ["O", "2a", 0.0267, 0.6439, 0.8862], ["O", "2a", 0.1667, 0.1903, 0.6824], ["O", "2a", 0.2144, 0.7121, 0.7306], ["O", "2a", 0.344, 0.7756, 0.5114], ["O", "2a", 0.395, 0.6885, 0.18], ["N", "2a", 0.0869, 0.8417, 0.2756], ["N", "2a", 0.2002, 0.9687, 0.125], ["N", "2a", 0.2041, 0.6789, 0.2829]], "relaxed_in": "r²SCAN+rVV10", "starting_structure": "a measured one from the Crystallography Open Database"}, "values": {"refractive_index_at_long_wavelengths": 1.61, "electronic_permittivity": 2.59, "refractive_index_at_589_nm": 1.63, "refractive_index_at_589_nm_by_polarisation": {"at 34° from c": 1.6, "along b": 1.61, "at 17° from a": 1.67}, "birefringence_at_long_wavelengths": 0.071, "birefringence_at_589_nm": 0.075, "abbe_number": 56, "onset_of_direct_absorption_at_1_per_μm_eV": 6.18, "onset_above_band_gap_eV": 0.04, "onset_of_direct_absorption_at_10_per_μm_eV": 6.2, "direct_absorption_at_589_nm_per_μm": 0, "efficiency_of_an_ideal_solar_cell_0.5_μm_thick_by_direct_absorption_percent": 0.0}, "ground_state": {"method": "r²SCAN+rVV10", "program": "dft", "energy_above_hull_meV_per_atom": 217, "magnetic_order": "none"}, "notes_on_the_results": {"notes": ["Every transition is moved up by 1.08 eV, which makes the least direct gap 6.18 eV, as in HSE06. The band gap in HSE06 is 6.14 eV, and without phonons nothing is absorbed between the two.", "The transition across r²SCAN+rVV10's least direct gap, at Γ, is weak: its Kane energy 2|p|²/m is 0.88 eV, as a mean over polarisations. That is summed over the 2 transitions within about 0.03 eV of the lowest. The first transition at that point whose mean Kane energy is 1 eV or more lies 0.92 eV higher. But absorption is strong just above that gap, so the transition across the least direct gap doesn't describe the edge.", "Some polarisation reaches 1 per μm at 6.18 eV, and at 6.69 eV all of them do, a spread of 0.51 eV. The first polarisation lies at 17° from c and the last at 32° from a, 88° apart. In between, the strongest absorption falls back to 0.00 per μm, at 6.53 eV.", "Up to 13 eV, the mean ε₂, smoothed by 0.1 eV, has peaks of 2.0 at 6.3 eV, 2.9 at 7.5 eV, 0.91 at 8.5 eV and 1.9 at 10.1 eV.", "The remaining notes are on the crystal's structure and ground state.", "Its volume ends 6% smaller than in the measured structure from which it began. The calculation leaves out thermal and zero-point expansion."]}, "run_times": {"this_property": ["HSE06 single point with band energies (58 atoms, 12 k-points, bands at 6 k-points): 35 s on 16 vCPUs (AMD EPYC).", "r²SCAN+rVV10 single point with independent-particle optics (58 atoms, 36 k-points, 18-point k-mesh for the optics, 217 bands, k·p interpolation between the k-points): 36 s on 16 vCPUs (AMD EPYC).", "r²SCAN+rVV10 single point with independent-particle optics (58 atoms, 36 k-points, 1 k-point for the optics, 89 empty bands): 41 s on 16 vCPUs (AMD EPYC).", "Together these used 30 vCPU-minutes."]}}